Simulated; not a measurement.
{"formula": "Tl3CeSb2Se6", "space_group": "C2/m", "property": "band gap", "method": {"name": "HSE06, without phonons or spin–orbit coupling", "program": "dft", "known_error": "We have no test on such magnets, and in our tests on 44 magnetic insulators of 3d metals HSE06 missed the measured gap by 0.7 eV on average."}, "notes": ["The least direct gap is taken within one spin.", "Spin–orbit coupling, which is left out, may narrow this gap.", "In our tests on 202 insulators with thallium, it took 0.15 eV off the gap in the median, and up to 1.0.", "HSE06 with spin–orbit coupling isn't set up here for magnets.", "Coordinates of k are in the reciprocal axes of the conventional cell.", "The remaining notes are on the crystal's structure and ground state.", "r²SCAN leaves the 4f electron of trivalent Ce at the Fermi level, which can make an insulator a metal. A partly filled 4f shell has several states in r²SCAN, and a calculation can end in one that is up to 0.1 eV per atom above the lowest.", "The ground state's two gaps alone don't show whether spin–orbit coupling has inverted the bands.", "r²SCAN+rVV10 can choose the wrong magnetic order, or give one to a crystal that really has none."], "caution": "The crystal's structure or ground state is in some doubt; see the notes after the results.", "values": {"band_gap_eV": 1.13, "gap_type": "indirect", "valence_top_at": "Γ", "conduction_bottom_at": "zone-boundary point k = (0, 1, 0)", "least_direct_gap_eV": 1.29, "least_direct_gap_at": "zone-boundary point k = (0, 1, 0)", "band_gap_with_spin_orbit_eV": null}, "structure": {"cell": {"a": 7.329, "b": 12.662, "c": 7.928, "beta": 107.86}, "sites": [["Tl", "2a", 0, 0, 0], ["Tl", "4g", 0, 0.3366, 0], ["Ce", "2d", 0, 0.5, 0.5], ["Sb", "4h", 0, 0.1663, 0.5], ["Se", "4i", 0.2266, 0, 0.7087], ["Se", "8j", 0.2428, 0.3292, 0.714]], "relaxed_in": "r²SCAN+rVV10", "starting_structure": "a calculated one from the Alexandria database"}, "ground_state": {"method": "r²SCAN+rVV10", "program": "dft", "energy_above_hull_meV_per_atom": 8, "band_gap_eV": 0.17, "band_gap_with_spin_orbit_eV": 0.07, "magnetic_order": "ferromagnetic", "kind_of_order_is_decided_in_this_method": false}, "notes_on_the_results": {"notes": ["Both edges belong to the minority spin.", "The remaining notes are on the crystal's structure and ground state.", "The magnetic order is undecided, since the lowest states are too close to rank with confidence. The spins lie 7.3 Å or more apart and hardly couple, so they would be paramagnetic at all but the lowest temperatures."]}, "run_times": {"this_property": ["HSE06 single point with band energies (12 atoms, 3×3×3 k-mesh, bands at 7 k-points, spin-polarised): 4.0 min on 16 vCPUs (AMD EPYC)."]}}